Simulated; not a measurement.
{"formula": "Ag2BeSnS4", "space_group": "I-42m", "property": "Bader charges", "method": {"name": "r²SCAN, with Bader's analysis of the density", "program": "our DFT code", "known_error": "In our tests on over 100 crystals, our DFT code's and VASP's mean charges of an element differed by 0.01 e in the median, and by about 0.3 e at most, in perchlorates, where our DFT code's match a calculation with all the electrons."}, "notes": ["A Bader charge is not an oxidation state: in a salt it's usually smaller, and in an alloy it also counts how the atoms share the space.", "Our own script averages the atoms' charges, and gives any maximum of the density on a bond between two like atoms of a non-metal or metalloid to those atoms.", "The values leave out spin–orbit coupling.", "The remaining notes are on the crystal's structure and ground state.", "r²SCAN puts Cu's and Ag's filled d levels too high, so such a compound's gap is typically 0.6 to 1.1 eV too narrow, and can close."], "values": {"mean_charges_e": {"Ag": 0.43, "Be": 1.68, "Sn": 1.6, "S": -1.04}, "mean_basin_volumes_Å3": {"Ag": 21.6, "Be": 2.1, "Sn": 18.3, "S": 26.3}}, "structure": {"cell": {"a": 5.25, "c": 12.269}, "sites": [["Ag", "4d", 0, 0.5, 0.25], ["Be", "2a", 0, 0, 0], ["Sn", "2b", 0, 0, 0.5], ["S", "8i", 0.2258, 0.2258, 0.108]], "relaxed_in": "r²SCAN", "starting_structure": "a calculated one, made by putting other elements into a structure from the Materials Project or the Crystallography Open Database and relaxing it with the learned potential PET-OMat"}, "ground_state": {"method": "r²SCAN", "program": "our DFT code", "energy_above_hull_meV_per_atom": 36, "magnetic_order": "none"}, "run_times": {"this_property": ["Our DFT code, r²SCAN single point with Bader charges (8 atoms, 243 k-points): 12 s on 4 vCPUs (Intel Xeon)."]}}